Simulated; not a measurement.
{"formula": "Li2ScPaSe4", "space_group": "P2/m", "property": "electric field gradients and quadrupole couplings", "method": {"name": "r²SCAN", "program": "dft", "known_error": "In our tests on 74 crystals, none a known magnet or with a U, 83 quadrupole couplings lay typically 10% from the measured ones, but small ones can be far off, and in four salts with nearly degenerate d orbitals Fe's Mössbauer splittings were mostly 1.6 to 3 times too large."}, "notes": ["The gradients are for atoms at rest. Vzz is the tensor's principal value of largest size. A coupling is the size of eQVzz/h, for the isotope's tabulated quadrupole moment Q (Stone, IAEA, INDC(NDS)-0833, 2021). A site's number counts its element's sites in the structure's order.", "Spin–orbit coupling is left out, which can move the gradients at and beside Pa. In our tests it moved some heavy elements' by next to nothing, and Bi's in Bi₂Se₃ by over half.", "The gradients are those of the magnetic state, whose order, uneven filling of the orbitals or slight distortion can give a site a gradient or an asymmetry that the structure's symmetry forbids. Where it makes a site's atoms differ, the largest is given. An NQR line leaves out the hyperfine field of that order, which would split it.", "The remaining notes are on the crystal's structure and ground state.", "Few compounds of Pa have been made, so a missing competing phase is likelier than usual.", "A partly filled 5f shell has several states in r²SCAN, and a calculation can end in one that is up to 0.1 eV per atom above the lowest, with another gap and another ranking of the magnetic orders.", "r²SCAN puts the filled 5f levels of protactinium too high and the empty ones too low, which can close a gap.", "r²SCAN can give a metal moments that are too large, or that the real one lacks, and can choose the wrong order."], "caution": "Some of these results are doubtful; see the notes after them.", "structure": {"cell": {"a": 6.895, "b": 3.909, "c": 6.935, "beta": 108.63}, "sites": [["Li", "1a", 0, 0, 0], ["Li", "1e", 0.5, 0.5, 0], ["Sc", "1f", 0, 0.5, 0.5], ["Pa", "1g", 0.5, 0, 0.5], ["Se", "2m", 0.2374, 0, 0.7455], ["Se", "2n", 0.2332, 0.5, 0.2407]], "relaxed_in": "r²SCAN", "starting_structure": "a calculated one from the Alexandria database"}, "values": {"sites": {"Li1": {"Vzz_1e21_V_per_m2": -0.01}, "Li2": {"Vzz_1e21_V_per_m2": -0.01}, "Sc": {"Vzz_1e21_V_per_m2": 0.43, "asymmetry": 0.78, "Vzz_axis": "along b", "isotope": "45Sc", "quadrupole_coupling_size_MHz": 2.28, "highest_NQR_line_MHz": 0.457}, "Pa": {"Vzz_1e21_V_per_m2": null}, "Se1": {"Vzz_1e21_V_per_m2": -5.16, "asymmetry": 0.23}, "Se2": {"Vzz_1e21_V_per_m2": 6.09, "asymmetry": 0.14}}}, "ground_state": {"method": "r²SCAN", "program": "dft", "energy_above_hull_meV_per_atom": 36, "magnetic_order": "antiferromagnetic"}, "notes_on_the_results": {"notes": ["In 10²¹ V/m², Vzz comes out as +9.63 (asymmetry 0.43) at Pa. That isn't given as a value, since the f shell may be partly filled, and this calculation can't be relied on for which of its orbitals are filled.", "At Li1, Li2, Se1 and Se2, a coarser mesh of k-points may change the gradient by up to a quarter, or by 0.04 × 10²¹ V/m² where it is small.", "At Li1 the asymmetry comes out as 0.95, and 7Li's coupling and highest NQR line as 0.0085 and 0.0048 MHz. Only Vzz is given as a value, and it shows only that the gradient is near zero, since in a metal so small a one may be mostly the k-mesh's noise.", "At Li2 the asymmetry comes out as 0.08, and 7Li's coupling and highest NQR line as 0.01 and 0.005 MHz. Only Vzz is given as a value, and it shows only that the gradient is near zero, since in a metal so small a one may be mostly the k-mesh's noise.", "Where the asymmetry is near 1, Vzz's sign and axis say little.", "The remaining notes are on the crystal's structure and ground state.", "The ground state's moments on protactinium are the spins alone, without the orbital moments that spin–orbit coupling brings. The real moments on protactinium, and their order, may be quite different, or they may vanish.", "Spin–orbit coupling takes the ground state's density of states at the Fermi level from 0.37 to 0.44 per eV per atom."]}, "run_times": {"this_property": ["r²SCAN single point with electric field gradients, 2 runs (16 atoms, spin-polarised): 23 s (252 k-points) and 2.4 min (512 k-points) on 16 vCPUs."]}}